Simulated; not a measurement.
{"formula": "CuSeO3", "space_group": "P-1", "property": "effective masses", "method": {"name": "r²SCAN without spin–orbit coupling or phonons, as the bare bands' conductivity masses, averaged over each edge's carriers at 300 K", "program": "The DFT code and BoltzTraP2 26.3.1", "known_error": "We have no test on magnets or on bands as narrow as its electrons' and holes', whose masses depend strongly on the functional, and whose real carriers often hop as small polarons."}, "notes": ["A carrier's mass is the harmonic mean over directions.", "The distance to the next band is the least at one k-point, among the states within 0.1 eV of the edge.", "The moments are held in their order, which a real crystal may have lost at 300 K. Another order, even of nearly the same energy, can halve or double a heavy mass.", "Values are capped at 50 mₑ. A heavier mass is only rough, and the interpolation's noise can make it far too light.", "The remaining notes are on the crystal's structure and ground state.", "r²SCAN can choose the wrong magnetic order, or give one to a crystal that really has none."], "caution": "Some of these results are doubtful; see the notes after them.", "structure": {"cell": {"a": 4.719, "b": 8.833, "c": 10.644, "alpha": 66.4, "beta": 88.34, "gamma": 89.11}, "sites": [["Cu", "1a", 0, 0, 0], ["Cu", "1b", 0, 0, 0.5], ["Cu", "2i", 0.032, 0.6462, 0.3367], ["Cu", "2i", 0.4718, 0.9863, 0.2575], ["Se", "2i", 0.022, 0.7594, 0.8315], ["Se", "2i", 0.4203, 0.3032, 0.8774], ["Se", "2i", 0.4535, 0.2728, 0.4763], ["O", "2i", 0.0627, 0.1915, 0.3337], ["O", "2i", 0.1243, 0.0681, 0.1471], ["O", "2i", 0.2047, 0.3999, 0.4948], ["O", "2i", 0.2266, 0.7003, 0.1585], ["O", "2i", 0.2836, 0.4385, 0.7282], ["O", "2i", 0.2971, 0.081, 0.5749], ["O", "2i", 0.3142, 0.773, 0.3858], ["O", "2i", 0.311, 0.116, 0.877], ["O", "2i", 0.3708, 0.7973, 0.8312]], "relaxed_in": "r²SCAN", "starting_structure": "a measured one from the Crystallography Open Database"}, "values": {"electron_mass_mₑ": 22, "electron_masses_by_direction_mₑ": {"at 9° from [101]": 8.7, "at 34° from the normal to the bc plane": "over 50", "at 8° from the normal to the ac plane": "over 50"}, "electron_density_of_states_mass_mₑ": 9.5, "effective_density_of_conduction_states_at_300_K_per_cm3": 7.4e+20, "distance_to_the_next_conduction_band_of_its_spin_eV": 0.16, "hole_mass_mₑ": 22, "hole_masses_by_direction_mₑ": {"at 5° from a": 8.8, "at 6° from c": "over 50", "at 7° from the normal to the ac plane": "over 50"}, "hole_density_of_states_mass_mₑ": 13, "effective_density_of_valence_states_at_300_K_per_cm3": 1.1e+21, "distance_to_the_next_valence_band_of_its_spin_eV": 0.02}, "ground_state": {"method": "r²SCAN", "program": "dft", "energy_above_hull_meV_per_atom": 0, "magnetic_order": "antiferromagnetic"}, "notes_on_the_results": {"notes": ["Electrons: 8.65 mₑ at 9° from [101], 53 at 34° from the normal to the bc plane and 240 at 8° from the normal to the ac plane, with a harmonic mean of 21.6. Their density-of-states mass, with all bands and valleys, is 9.55 mₑ. At the edge's own wavevector, the next band of its spin lies 0.26 eV higher. Among the states within 0.1 eV of the edge, that vertical distance falls to about 0.16 eV.", "Holes: 8.83 mₑ at 5° from a, 85 at 6° from c and 120 at 7° from the normal to the ac plane, with a harmonic mean of 22.5. Their density-of-states mass, with all bands and valleys, is 12.7 mₑ. At the edge's own wavevector, the next band of its spin lies 0.10 eV lower. Among the states within 0.1 eV of the edge, that vertical distance falls to about 0.02 eV.", "The gap of these bands, 1.00 eV, is well under HSE06's, 3.15, but HSE06 can overstate the gaps of such compounds, so either may be the nearer.", "The magnetic cell is twice as large as the crystal's primitive cell. That folds the bands, so the next band can be the same one, brought from another wavevector.", "The remaining notes are on the crystal's structure and ground state.", "Without a U, the gap in r²SCAN of a compound with moments on an open d shell can be several times too narrow."]}, "run_times": {"this_property": ["r²SCAN single point with band energies, 8 runs (60 atoms, 48 k-points, spin-polarised): from 57 s (bands at 1 k-point) to 5.0 min (bands at 160 k-points) on 16 vCPUs (AMD EPYC), summing to 30 min.", "BoltzTraP2, band interpolation and Boltzmann transport (60 atoms, 26 bands, 238 irreducible k-points): 5 s on 4 vCPUs (Intel Xeon).", "Together these used 8.1 vCPU-hours."]}}